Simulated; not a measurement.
{"formula": "V5In", "space_group": "Cmmm", "property": "plasma frequency and Fermi velocity", "method": {"name": "r²SCAN", "program": "The DFT code and BoltzTraP2 26.3.1", "known_error": "In our tests on 28 metals, its plasma frequencies missed the measured ones by 13% in the median and were mostly too high, most of all in the magnets Fe and FeSn, at 1.7 and 2.6 times the measured."}, "notes": ["BoltzTraP2 interpolated the bands from 520 irreducible k-points. The sums over the Fermi surface are at 300 K, without spin–orbit coupling. The plasma frequency is Drude's, unscreened. All electrons are taken to have one mean free path λ, which isn't calculated. Correlations that make electrons heavier are left out.", "These are the figures of the magnetic order that is given, and can change much with that order.", "The remaining notes are on the crystal's structure and ground state.", "r²SCAN can give a metal moments that are too large, or that the real one lacks, and can choose the wrong order.", "r²SCAN's large moments on V made several metals' volumes over 5% too large in our tests."], "structure": {"cell": {"a": 4.463, "b": 12.79, "c": 3.134}, "sites": [["V", "2a", 0, 0, 0], ["V", "4i", 0, 0.3163, 0], ["V", "4j", 0, 0.1645, 0.5], ["In", "2c", 0.5, 0, 0.5]], "relaxed_in": "r²SCAN", "starting_structure": "a calculated one from the Alexandria database"}, "values": {"plasma_frequency_eV": 2.33, "rms_fermi_velocity_1e5_m_per_s": 2.31, "resistivity_times_mean_free_path_1e-16_ohm_m2": 21.9, "lowest_plasma_frequency_eV": 1.88, "highest_plasma_frequency_eV": 2.92, "resistivity_times_mean_free_path_along_best_axis_1e-16_ohm_m2": 14.2, "resistivity_times_mean_free_path_along_worst_axis_1e-16_ohm_m2": 33.6}, "ground_state": {"method": "r²SCAN", "program": "dft", "energy_above_hull_meV_per_atom": 17, "magnetic_order": "antiferromagnetic"}, "notes_on_the_results": {"notes": ["The plasma frequency is 2.92 eV along c, 2.04 along b and 1.88 along a, with a root mean square of 2.33.", "The resistivity times λ is 14.2 × 10⁻¹⁶ Ω m² along c, 27.1 along b and 33.6 along a, with a harmonic mean of 21.9."]}, "run_times": {"this_property": ["r²SCAN single point with band energies, 5 runs (12 atoms, 480 k-points, spin-polarised): from 38 s (bands at 77 k-points) to 52 s (bands at 520 k-points) on 16 vCPUs, summing to 3.7 min.", "BoltzTraP2, band interpolation and Boltzmann transport, 3 runs (12 atoms, 18 bands): from 4 s (210 irreducible k-points) to 5 s (520 irreducible k-points) on 4 vCPUs (AMD EPYC), summing to 14 s.", "Together these used 60 vCPU-minutes."]}}